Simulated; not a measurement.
{"formula": "Sn6AsTe3S2", "space_group": "C2/m", "property": "Bader charges", "method": {"name": "r²SCAN+rVV10, with Bader's analysis of the density", "program": "our DFT code", "known_error": "In our tests on over 100 crystals, our DFT code's and VASP's mean charges of an element differed by 0.01 e in the median, and by about 0.3 e at most, in perchlorates, where our DFT code's match a calculation with all the electrons."}, "notes": ["A Bader charge is not an oxidation state: in a salt it's usually smaller, and in an alloy it also counts how the atoms share the space.", "Our own script averages the atoms' charges, and gives any maximum of the density on a bond between two like atoms of a non-metal or metalloid to those atoms.", "Electrons between the atoms, as in an electride, count as an atom's unless the density has a maximum there.", "The values leave out spin–orbit coupling."], "structure": {"cell": {"a": 7.383, "b": 12.784, "c": 7.388, "beta": 109.37}, "sites": [["Sn", "4i", 0.2537, 0, 0.7727], ["Sn", "8j", 0.2396, 0.1652, 0.2223], ["As", "2a", 0, 0, 0], ["Te", "2d", 0, 0.5, 0.5], ["Te", "4h", 0, 0.1644, 0.5], ["S", "4g", 0, 0.3299, 0]], "relaxed_in": "r²SCAN+rVV10", "starting_structure": "a calculated one from the Alexandria database"}, "values": {"mean_charges_e": {"Sn": 0.81, "As": -0.84, "Te": -0.66, "S": -1.01}, "mean_basin_volumes_Å3": {"Sn": 23.6, "As": 27.4, "Te": 35.5, "S": 26.6}}, "ground_state": {"method": "r²SCAN+rVV10", "program": "our DFT code", "energy_above_hull_meV_per_atom": 62, "magnetic_order": "none"}, "run_times": {"this_property": ["Our DFT code, r²SCAN+rVV10 single point with Bader charges (12 atoms, 288 k-points): 18 s on 16 vCPUs (AMD EPYC)."]}}